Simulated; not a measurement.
{"series": "Knocking Si, kicked with any ligands of its own, off Si(110), with one H on each top Si atom, along the normal, after a modification (4 in the cell, or 3.2 per nm²)", "what_changes": "the modifier, and with it the site", "about": "These values are gathered from the members' own records, and the series may have further members that aren't given here. A pair of members is compared in the methods that have both. The methods disagree on it if two put it in opposite orders, each by more than any stated margin, and it's otherwise too close to tell if one is within that margin. Signs are counted likewise. A percentage is null where the mean size is within the margin. Agreement between methods doesn't show that they're right.", "quantities": [{"quantity": "the least kick that takes it off, in eV", "methods_and_checks": ["Molecular dynamics in r²SCAN in VASP, on few k-points, with each threshold found to within 3%. Where surfaces are compared, each has one site, chosen for its few bonds to the host, and beside a foreign atom if any is. It needn't be the easiest site. A group's atoms all get the same velocity, and the threshold for a recoil of just one of them could be quite different. A sample was searched again in other functionals. Three thresholds in r²SCAN were checked against electron-beam damage. A threshold's largest part is the energy to free an atom, which was checked by 24 elements' cohesive energies, without zero-point or spin–orbit terms. In r²SCAN those are a mean of 0.36 eV (6%) off, and the differences between elements 0.51 eV (25%), of which 94% have the right sign. The three thresholds meet the marks that were set beforehand, but those differences miss theirs, of 20%, so a comparison between elemental solids is rough."], "members": [{"member": "added H: SiH₃ from atom 62, with 1 bond to Si", "r²SCAN": 3.99}, {"member": "added HCl: SiHCl₂ from atom 65, with 1 bond to Si", "r²SCAN": 4.95}, {"member": "added HF: SiF₃ from atom 39, with 1 bond to Si", "r²SCAN": 5.44}]}, {"quantity": "the frozen removal energy, in eV", "methods_and_checks": ["In VASP, on few k-points. The energy to take the kicked atoms far away with every atom frozen, theirs and the slab's, as single points on the r²SCAN structure. The slab and the free atoms are each neutral, and each the lowest that a few starting spins led to. The other methods start from r²SCAN's electronic states, and only rVV10 has long-range dispersion. Nothing relaxes, so it's more than a desorption energy. It can't be measured."], "members": [{"member": "added H: SiH₃ from atom 62, with 1 bond to Si", "r²SCAN": 2.88, "r²SCAN+rVV10": 3.04, "PBEsol": 3.04, "RPBE": 2.55, "HSE06": 2.9}, {"member": "added HCl: SiHCl₂ from atom 65, with 1 bond to Si", "r²SCAN": 2.88, "r²SCAN+rVV10": 3.19, "PBEsol": 2.99, "RPBE": 2.28, "HSE06": 2.8}, {"member": "added HF: SiF₃ from atom 39, with 1 bond to Si", "r²SCAN": 3.24, "r²SCAN+rVV10": 3.44, "PBEsol": 3.3, "RPBE": 2.82, "HSE06": 3.2}], "agreement": {"margin": 0.1, "all methods": {"on_each_member's_sign": {"agree": 3, "disagree": 0}, "on_each_pair's_order": {"agree": 2, "disagree": 1}}, "r²SCAN+rVV10 against r²SCAN": {"on_each_member's_sign": {"agree": 3, "disagree": 0}, "on_each_pair's_order": {"agree": 2, "disagree": 0, "too_close_to_tell": 1}, "mean_difference": 0.223, "mean_absolute_difference_as_percent_of_the_mean_size": 7.4, "mean_absolute_difference_in_changes_between_members_as_percent_of_their_mean_size": 41.7}, "PBEsol against r²SCAN": {"on_each_member's_sign": {"agree": 3, "disagree": 0}, "on_each_pair's_order": {"agree": 2, "disagree": 0, "too_close_to_tell": 1}, "mean_difference": 0.11, "mean_absolute_difference_as_percent_of_the_mean_size": 3.7, "mean_absolute_difference_in_changes_between_members_as_percent_of_their_mean_size": 27.8}, "RPBE against r²SCAN": {"on_each_member's_sign": {"agree": 3, "disagree": 0}, "on_each_pair's_order": {"agree": 2, "disagree": 0, "too_close_to_tell": 1}, "mean_difference": -0.45, "mean_absolute_difference_as_percent_of_the_mean_size": 15.0, "mean_absolute_difference_in_changes_between_members_as_percent_of_their_mean_size": 75.0}, "HSE06 against r²SCAN": {"on_each_member's_sign": {"agree": 3, "disagree": 0}, "on_each_pair's_order": {"agree": 2, "disagree": 0, "too_close_to_tell": 1}, "mean_difference": -0.0333, "mean_absolute_difference_as_percent_of_the_mean_size": 1.6, "mean_absolute_difference_in_changes_between_members_as_percent_of_their_mean_size": 27.8}}}]}